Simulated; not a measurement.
{"formula": "Rb3LiSc2Cl9", "space_group": "P-3m1", "property": "plasma frequency and Fermi velocity", "method": {"name": "r²SCAN+rVV10", "program": "The DFT code and BoltzTraP2 26.3.1", "known_error": "In our tests on 28 metals, its plasma frequencies missed the measured ones by 13% in the median and were mostly too high, most of all in the magnets Fe and FeSn, at 1.7 and 2.6 times the measured."}, "notes": ["BoltzTraP2 interpolated the bands from 181 irreducible k-points. The sums over the Fermi surface are at 300 K, without spin–orbit coupling. The plasma frequency is Drude's, unscreened. All electrons are taken to have one mean free path λ, which isn't calculated. Correlations that make electrons heavier are left out.", "These are the figures of the magnetic order that is given, and can change much with that order.", "The remaining notes are on the crystal's structure and ground state.", "Without a U, r²SCAN+rVV10 can turn an insulating oxide or halide with moments into a metal.", "r²SCAN+rVV10 can give a metal moments that are too large, or that the real one lacks, and can choose the wrong order."], "caution": "The crystal's structure or ground state is in some doubt; see the notes after the results.", "structure": {"cell": {"a": 7.133, "c": 8.693}, "sites": [["Rb", "1a", 0, 0, 0], ["Rb", "2d", "1/3", "2/3", 0.3453], ["Li", "1b", 0, 0, 0.5], ["Sc", "2d", "1/3", "2/3", 0.8267], ["Cl", "3e", 0.5, 0, 0], ["Cl", "6i", 0.166, 0.834, 0.6695]], "relaxed_in": "r²SCAN+rVV10", "starting_structure": "a calculated one from the Alexandria database"}, "values": {"plasma_frequency_eV": 0.71, "rms_fermi_velocity_1e5_m_per_s": 1.32, "resistivity_times_mean_free_path_1e-16_ohm_m2": 138, "lowest_plasma_frequency_eV": 0.42, "highest_plasma_frequency_eV": 0.81, "resistivity_times_mean_free_path_along_best_axis_1e-16_ohm_m2": 107, "resistivity_times_mean_free_path_along_worst_axis_1e-16_ohm_m2": 320, "spin_polarisation_of_current_percent": 100}, "ground_state": {"method": "r²SCAN+rVV10", "program": "dft", "energy_above_hull_meV_per_atom": 17, "magnetic_order": "ferromagnetic", "kind_of_order_is_decided_in_this_method": false}, "notes_on_the_results": {"notes": ["The plasma frequency is 0.81 eV in the ab plane and 0.42 along c, with a root mean square of 0.71.", "The resistivity times λ is 107 × 10⁻¹⁶ Ω m² in the ab plane and 320 along c, with a harmonic mean of 138.", "The mean plasma frequency is 0.71 eV for the majority spin and 0.00 eV for the minority spin, which add in squares. In these sums the two spins have 0.28 and 0.00 states per eV and atom. With one relaxation time, the current's spin polarisation is 100%, in favour of the majority spin.", "The remaining notes are on the crystal's structure and ground state.", "The magnetic order is undecided, since the lowest states are too close to rank with confidence.", "The Sc ions lie on a symmetry axis and, by a rough count from the net moment, may have their d level partly filled. Uniform strains that split it led to no clearly lower state, but no run started from a Jahn–Teller distortion that alternates from ion to ion. So r²SCAN+rVV10 could have missed a gap that needs such a distortion, or an order of the orbitals or charges.", "The ground state's Fermi level lies about 0.4 eV above a gap of about 4.0 eV, with 1 electron between them for every 15 atoms."]}, "run_times": {"this_property": ["r²SCAN+rVV10 single point with band energies, 5 runs (15 atoms, 288 k-points, spin-polarised): from 29 s (bands at 81 k-points) to 86 s (bands at 181 k-points) on 16 vCPUs, summing to 4.8 min.", "BoltzTraP2, band interpolation and Boltzmann transport, 3 runs (15 atoms, 8 bands): from 3 s (31 irreducible k-points) to 3 s (181 irreducible k-points) on 4 vCPUs (AMD EPYC), summing to 9 s.", "Together these used 77 vCPU-minutes."]}}